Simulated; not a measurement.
{"formula": "W4Mo4Cr", "space_group": "Fmmm", "property": "orbital make-up of the electronic states", "method": {"name": "r²SCAN, with Löwdin's projections of the states", "program": "our DFT code", "known_error": "In our tests on 61 crystals, our DFT code and VASP agreed within 0.05 eV on a centre and 1 point on a share nine times in ten, but another choice of orbitals often changes a share by 10 to 60% of itself, and typically moves a centre by 0.1 eV, or by 0.3 for an early metal's d and 0.7 for a metal's p."}, "notes": ["Our DFT code projects the states on free atoms' orbitals, made orthogonal by Löwdin's method, and our own script averages over energy, so counts and shares are approximate.", "A shell's centre is the mean energy of the middle 80% of its filled states, over all its element's atoms, and its marks are the means around their 10% and 90% points. Its count includes its share of the bonds, so a formally empty shell has one too.", "Energies are from the Fermi level, and states are counted down to −17 eV. A shell may have gaps between its marks, so its centre is a mean and needn't be a level. Weight in a distant band can pull a mark far out, and the centre too.", "Densities of states are of both spins, and are converged to about 5%, except beside narrow peaks and in dips. Those at the Fermi level are averaged over about 0.1 eV, so beside a steep edge they take in its tail.", "The rest of the states lies in shells that aren't named, such as most elements' outer s, or in no orbital, as between the atoms. Most metals' empty p shells aren't projected on, so their neighbours' counts and shares take in part of that weight.", "These states are calculated without spin–orbit coupling, which would split W 5d.", "The remaining notes are on the crystal's structure and ground state.", "r²SCAN puts the magnetic metals Cr, Fe and Co too low in energy beside many of their compounds, so one that has been made can seem unstable, most of all where that element is among its competing phases."], "structure": {"cell": {"a": 4.423, "b": 9.395, "c": 13.304}, "sites": [["W", "8h", 0, 0.3354, 0], ["W", "8i", 0, 0, 0.3338], ["Mo", "16m", 0, 0.1661, 0.1646], ["Cr", "4a", 0, 0, 0]], "relaxed_in": "r²SCAN", "starting_structure": "a calculated one from the Alexandria database"}, "values": {"filled_shells": {"W 5d": {"electrons_per_atom": 4.9, "centre_eV": -3.11, "lower_mark_eV": -5.1, "upper_mark_eV": -1.2}, "Mo 4d": {"electrons_per_atom": 5.2, "centre_eV": -3.07, "lower_mark_eV": -5.1, "upper_mark_eV": -1.2}, "Cr 3d": {"electrons_per_atom": 5.1, "centre_eV": -2.26, "lower_mark_eV": -4.4, "upper_mark_eV": -0.8}}, "states_at_the_fermi_level_per_eV_per_atom": 0.47, "mean_states_per_eV_per_atom_in_ranges_from_the_fermi_level": {"−1.5 to 0 eV": 0.57, "−0.3 to 0 eV": 0.45, "0 to 0.3 eV": 0.63, "0 to 1.5 eV": 0.98}, "shares_at_the_fermi_level_percent": {"Mo 4d": 39, "W 5d": 33, "Cr 3d": 17, "the rest": 12}, "states_at_the_fermi_level_per_eV_per_atom_of_its_element": {"W 5d": 0.34, "Mo 4d": 0.41, "Cr 3d": 0.72}}, "ground_state": {"method": "r²SCAN", "program": "our DFT code", "energy_above_hull_meV_per_atom": 80, "magnetic_order": "none"}, "notes_on_the_results": {"notes": ["Within 1.5 eV of the Fermi level the density of states, per eV and atom and averaged over about 0.1 eV, is highest (1.28) at +1.00 eV. Within 1.5 eV of the Fermi level it is lowest (0.44) at −0.45 eV."]}, "run_times": {"this_property": ["Our DFT code, r²SCAN single point with density of states (9 atoms, 9×9×9 k-mesh, 17×17×17 k-mesh for the density of states): 47 s on 16 vCPUs (AMD EPYC)."]}}